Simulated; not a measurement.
{"series": "Guests making the same hops into vacancies of amorphous TiSi, in which only the guest changes", "guest": "Pd", "host": "amorphous TiSi", "what": "One Pd atom on a site of Ti, hopping into a vacancy of that site's element beside it. A real glass needn't diffuse by vacancies, which can close up, above all when it's warm.", "method": "Plane-wave PAW DFT in our DFT code, in neutral cells at the host's own lattice, with a Gaussian smearing of 0.1 eV and no vibrational terms. r²SCAN relaxed the atoms to about 0.025 eV/Å, and ran climbing-image elastic bands to 0.06, at the one k-point (¼, ¼, ¼) and without the program's default test that a top has only one unstable direction. Its energies are single points with a search for lower electronic states, on a shifted 2×2×2 mesh, with a smooth cutoff centred on 510 eV, and are extrapolated to no smearing. PBEsol and RPBE have the same structures, scaled to the host's volume in that functional, with no relaxation or search of their own, so a very low barrier can come out negative. They start from r²SCAN's state, or for a foreign guest from V to Ni afresh, with a moment on it.", "search": "The learned potential PET-MAD-S 1.6 tried 24 random vacancies, each with up to three of its nearest like atoms. 23 stayed open at both ends of a hop with a barrier, and each took its easiest such hop. r²SCAN ran 12 of them for the host's own atom, and these are among those that it confirmed. So they aren't a fair sample of all its sites, and probably favour that atom over a guest. A guest starts from that atom's band. The potential also relaxed three bowed paths for it, and r²SCAN ran the lowest that went another way, if that was about as low. Other neighbours' hops, and the vacancy's way back round the guest, weren't tried.", "definitions": "The substitution energy is that of exchanging a host atom for the guest, with both elements as reservoirs. It and the binding count from any lower state to which the host relaxed once its atom was put back (host_settled_by_eV). A vacancy's formation energy is against its own element too. The binding is positive where the guest makes the vacancy cheaper to form. The barrier is the path's top over its start. The activation over the host's own atom is the guest's barrier, less that atom's on the same hop and less the binding. An element's reference is its crystal, relaxed in each functional: face-centred cubic Pd (μB an atom: 0.4 in r²SCAN, 0.2 in PBEsol, 0.4 in RPBE, though the real metal is no magnet); hexagonal close-packed Ti. A rate is (kT/h) exp(−barrier/kT), with that prefactor assumed, for a guest that is already at the start. It ignores the hop back, and so is no rate of diffusion. Neighbours lie within 0.45 Å of the sum of the two covalent radii. Charges and volumes are Bader's, and are null where the program warned of unstable basins at or beside the guest, and for Be, whose charges proved erratic. Moments are Hirshfeld's, and in a host that is otherwise no magnet a small one on the cell alone may be an artefact. atoms_near lists those within 3.6 Å of the guest, by their x, y and z from it in Å. band is at the one k-point, and gives each image's distance of the guest from its start in Å, and its energy in eV. Of the other bands, an unfinished one was usually stopped as too high, so its top is no saddle, and one to no well ends under 0.05 eV below its top. band's_warnings are the program's own codes. estimated_change_at_a_relaxed_volume_eV comes from the pressures and the bulk modulus, and isn't included in any value.", "lab_check": "This sort of host hasn't been checked. In metallic glasses, changes between guests in the main method's mean activation over the host's own atom missed those in measured activation energies of diffusion by 105% of their size.", "known_errors": "Sites differ, and one guest's barriers in one host scatter by a median 60% of their mean. A missed path leaves a barrier too high. Twice as many bowed paths from another seed moved 48 barriers by a mean of 0.000 eV (0.0% of their mean size). Going from the one k-point to the mesh moved 1309 barriers of voids and vacancies by a mean of 0.05 eV (5% of their mean size), and a 3×3×3 mesh then moved 16 voids' barriers by a mean of 0.02 eV (1% of their mean size). VASP's r²SCAN, on the same structures, differed from 23 barriers by a mean of 0.005 eV (0.5% of their mean size). The test of a top's order left 13 voids' barriers unchanged, 12 of them in metallic glasses. Three more, in trial cells of nitrides, gave no comparison, as the repeat found a lower start. No larger cell was tried.", "the_host": {"cells": "3 periodic cells with no surface, chosen from four or five for a low energy and no strong Bragg peak, though so small a cell can be partly ordered or demixed. Learned potentials quenched them from the melt (NEP89, under 1 GPa, at about 2, 10 and 30 K/ps). The learned PET-MAD-S 1.6 annealed each briefly and kept whichever of 450 or more local disturbances, swaps of unlike atoms among them, lowered it, and r²SCAN relaxed it to about zero stress. Such a glass can still settle further, and a deposited film can be more porous, less pure or crystalline.", "atoms_in_a_cell": {"Si": 54, "Ti": 54}, "in_r²SCAN_without_spin": {"density_g_cm3": 4.21, "one_cell's_rough_bulk_modulus_GPa": 140, "states_at_the_Fermi_level_per_eV_and_atom": 0.58, "mean_Bader_charges_e": {"Si": -1.16, "Ti": 1.16}}}, "over_the_hops": {"on_Ti_sites": {"substitution_energy_eV": {"count": 4, "mean": {"PBEsol": 0.45, "RPBE": 0.41}, "r²SCAN's_range": [0.18], "r²SCAN's_standard_error": 0.15, "methods'_agreement_beyond_0.05_eV": {"on_each_member's_sign": {"agree": 4, "disagree": 0}, "on_each_pair's_order": {"agree": 6, "disagree": 0}}}, "binding_to_the_vacancy_eV": {"count": 4, "mean": {"r²SCAN": -0.03, "PBEsol": 0.0, "RPBE": -0.01}, "r²SCAN's_range": [-0.32, 0.51], "r²SCAN's_standard_error": 0.18, "methods'_agreement_beyond_0.05_eV": {"on_each_member's_sign": {"agree": 4, "disagree": 0}, "on_each_pair's_order": {"agree": 5, "disagree": 0, "too_close_to_tell": 1}}}, "barrier_eV": {"count": 4, "mean": {"r²SCAN": 0.33, "PBEsol": 0.39, "RPBE": 0.3}, "r²SCAN's_range": [0.12, 0.48], "r²SCAN's_standard_error": 0.08, "methods'_agreement_beyond_0.05_eV": {"on_each_member's_sign": {"agree": 4, "disagree": 0}, "on_each_pair's_order": {"agree": 5, "disagree": 1}}}, "activation_over_the_host's_own_atom_eV": {"count": 4, "mean": {"PBEsol": -0.5, "RPBE": -0.52}, "r²SCAN's_range": [-0.72, -0.34], "r²SCAN's_standard_error": 0.09, "methods'_agreement_beyond_0.05_eV": {"on_each_member's_sign": {"agree": 4, "disagree": 0}, "on_each_pair's_order": {"agree": 4, "disagree": 0, "too_close_to_tell": 2}}}}}, "hops": [{"hop": 1, "cell": 1, "between_sites_of": "Ti", "doubts": ["Some of these results are doubtful; see the notes after them."], "barrier_eV": {"r²SCAN": 0.12, "PBEsol": 0.21, "RPBE": 0.12}, "end_over_start_eV": {"r²SCAN": -0.62, "PBEsol": -0.45, "RPBE": -0.5}, "substitution_energy_eV": {"r²SCAN": 0.46, "PBEsol": 0.36, "RPBE": 0.31}, "binding_to_the_vacancy_eV": {"r²SCAN": -0.18, "PBEsol": -0.13, "RPBE": -0.12}, "activation_over_the_host's_own_atom_eV": {"r²SCAN": -0.5, "PBEsol": -0.49, "RPBE": -0.46}, "barrier_of_the_host's_own_atom_eV": {"r²SCAN": 0.79, "PBEsol": 0.83, "RPBE": 0.7}, "vacancy's_formation_energy_with_no_guest_eV": {"r²SCAN": 2.57, "PBEsol": 2.69, "RPBE": 2.38}, "log10_of_the_hop's_rate_per_s": {"100 °C": {"r²SCAN": 11.3, "PBEsol": 10.0, "RPBE": 11.2, "spread": 1.3}, "400 °C": {"r²SCAN": 12.3, "PBEsol": 11.6, "RPBE": 12.2, "spread": 0.7}}, "in_r²SCAN": {"with_no_vacancy": {"distance_from_the_site_Å": 0.3, "neighbours": {"Si": {"count": 4, "shortest_Å": 2.42, "mean_Å": 2.64}, "Ti": {"count": 7, "shortest_Å": 2.72, "mean_Å": 2.95}}, "charge_e": -0.91, "volume_Å³": 18.9, "moment_μB": 0.0}, "at_the_start": {"neighbours": {"Si": {"count": 4, "shortest_Å": 2.53, "mean_Å": 2.65}, "Ti": {"count": 6, "shortest_Å": 2.66, "mean_Å": 2.99}}, "charge_e": -0.74, "volume_Å³": 19.3, "moment_μB": 0.0, "atoms_near": "Si -1.12 1.36 1.81; Si 2.05 1.30 -1.06; Ti 1.66 1.28 1.64; Si 1.84 -1.68 1.01; Si -1.67 -2.07 0.69; Ti -0.20 -0.98 2.67; Si 0.36 -2.86 -0.64; Ti -2.95 0.27 0.46; Ti -1.41 -1.66 -2.06; Ti -0.06 1.66 -2.52; Si -1.69 2.45 -0.64; Si -2.53 0.63 -2.06; Ti 0.63 3.32 0.01"}, "at_the_top": {"neighbours": {"Si": {"count": 3, "shortest_Å": 2.45, "mean_Å": 2.49}, "Ti": {"count": 4, "shortest_Å": 2.78, "mean_Å": 2.95}}, "charge_e": -0.71, "volume_Å³": 20.5, "moment_μB": 0.0, "atoms_near": "Si 1.45 -1.32 1.47; Si -0.19 -2.48 -0.19; Si 1.61 1.81 -0.69; Ti 1.08 1.66 1.95; Ti -1.97 -1.26 -1.65; Si -2.23 -1.72 1.12; Ti -0.56 2.12 -2.12; Si -0.10 -0.13 -3.09; Ti -0.71 -0.54 2.97; Si -1.70 1.76 2.29; Ti -3.37 0.66 0.83"}, "moving_most_across_the_top": "the guest", "at_the_end": {"neighbours": {"Si": {"count": 5, "shortest_Å": 2.46, "mean_Å": 2.56}, "Ti": {"count": 4, "shortest_Å": 2.83, "mean_Å": 2.97}}, "charge_e": -0.7, "volume_Å³": 20.5, "moment_μB": 0.0}, "jump_Å": 2.21, "neighbours_left_behind": 5, "other_atoms_that_moved_over_1_Å": [], "band": [[0.0, 0.0], [0.4, 0.03], [0.8, 0.12], [1.4, -0.08], [1.8, -0.38], [2.1, -0.46], [2.1, -0.5], [2.2]], "moved_with_spin": false, "estimated_change_at_a_relaxed_volume_eV": {"barrier": 0.0}}, "notes_on_the_results": {"doubts": ["At the end, the guest lies over 1 Å from its place in the hop of the host's own atom."]}}, {"hop": 2, "cell": 1, "between_sites_of": "Ti", "doubts": ["At the start, the guest lies over 1 Å from its place in the hop of the host's own atom.", "Some of these results are doubtful; see the notes after them."], "barrier_eV": {"r²SCAN": 0.48, "PBEsol": 0.62, "RPBE": 0.45}, "end_over_start_eV": {"r²SCAN": 0.16, "PBEsol": 0.41, "RPBE": 0.21}, "substitution_energy_eV": {"PBEsol": 0.48, "RPBE": 0.51}, "binding_to_the_vacancy_eV": {"r²SCAN": 0.51, "PBEsol": 0.61, "RPBE": 0.47}, "activation_over_the_host's_own_atom_eV": {"r²SCAN": -0.72, "PBEsol": -0.47, "RPBE": -0.61}, "barrier_of_the_host's_own_atom_eV": {"r²SCAN": 0.69, "PBEsol": 0.48, "RPBE": 0.59}, "vacancy's_formation_energy_with_no_guest_eV": {"r²SCAN": 2.22, "PBEsol": 2.21, "RPBE": 2.04}, "log10_of_the_hop's_rate_per_s": {"100 °C": {"r²SCAN": 6.4, "PBEsol": 4.5, "RPBE": 6.8, "spread": 2.3}, "400 °C": {"r²SCAN": 9.6, "PBEsol": 8.5, "RPBE": 9.8, "spread": 1.3}}, "in_r²SCAN": {"with_no_vacancy": {"distance_from_the_site_Å": 0.4, "neighbours": {"Si": {"count": 7, "shortest_Å": 2.41, "mean_Å": 2.64}, "Ti": {"count": 5, "shortest_Å": 2.79, "mean_Å": 3.03}}, "charge_e": -0.76, "volume_Å³": 17.5, "moment_μB": 0.0}, "at_the_start": {"neighbours": {"Si": {"count": 6, "shortest_Å": 2.47, "mean_Å": 2.54}, "Ti": {"count": 4, "shortest_Å": 2.94, "mean_Å": 3.06}}, "charge_e": -0.76, "volume_Å³": 18.4, "moment_μB": 0.0, "atoms_near": "Si 1.09 2.10 -0.71; Si 0.51 -0.06 -2.45; Si -1.83 1.11 1.33; Si -2.02 -1.51 -0.05; Si 0.75 -2.21 1.03; Si 1.40 -0.32 2.30; Ti 0.44 2.09 2.02; Ti 0.14 -2.49 -1.56; Ti -1.03 -0.91 2.61; Ti -1.58 3.02 -0.33; Si -1.82 -0.50 -2.88; Si -3.28 1.06 -0.60"}, "at_the_top": {"neighbours": {"Si": {"count": 7, "shortest_Å": 2.42, "mean_Å": 2.57}, "Ti": {"count": 4, "shortest_Å": 2.94, "mean_Å": 3.17}}, "charge_e": -0.82, "volume_Å³": 18.4, "moment_μB": 0.0, "atoms_near": "Si -0.44 2.37 -0.12; Si -1.09 0.08 -2.17; Si 2.02 0.90 -1.10; Si -1.10 -1.85 1.28; Si 2.30 -0.83 0.97; Si -0.02 -0.17 2.74; Si 1.17 -2.42 -0.73; Ti 1.74 1.76 1.59; Ti -1.35 -2.35 -1.17; Ti 1.00 -1.03 -3.03; Ti -1.09 2.19 2.41; Ti 0.16 2.27 -2.76"}, "moving_most_across_the_top": "Ti, 4.7 Å from the guest", "at_the_end": {"neighbours": {"Si": {"count": 5, "shortest_Å": 2.43, "mean_Å": 2.49}, "Ti": {"count": 5, "shortest_Å": 2.9, "mean_Å": 3.06}}, "charge_e": -0.81, "volume_Å³": 18.9, "moment_μB": 0.0}, "jump_Å": 2.54, "neighbours_left_behind": 7, "other_atoms_that_moved_over_1_Å": ["Si 1.3", "Ti 1.1"], "band": [[0.0, 0.0], [0.1, 0.06], [0.6, 0.37], [1.0, 0.41], [1.3, 0.39], [1.5, 0.42], [1.6, 0.45], [1.7, 0.42], [2.0, 0.36], [2.3, 0.22], [2.5, 0.16]], "moved_with_spin": false, "rise_in_the_cell's_pressure_from_start_to_top_GPa": 0.51, "estimated_change_at_a_relaxed_volume_eV": {"barrier": 0.04}}, "notes_on_the_results": {"doubts": ["The motion across the top is chiefly that of other atoms, so the barrier of the hopping atom's own step may differ."]}}, {"hop": 3, "cell": 2, "between_sites_of": "Ti", "barrier_eV": {"r²SCAN": 0.42, "PBEsol": 0.34, "RPBE": 0.34}, "end_over_start_eV": {"r²SCAN": 0.05, "PBEsol": -0.08, "RPBE": 0.06}, "substitution_energy_eV": {"r²SCAN": 0.18, "PBEsol": 0.12, "RPBE": 0.1}, "binding_to_the_vacancy_eV": {"r²SCAN": -0.32, "PBEsol": -0.36, "RPBE": -0.3}, "activation_over_the_host's_own_atom_eV": {"r²SCAN": -0.34, "PBEsol": -0.35, "RPBE": -0.36}, "barrier_of_the_host's_own_atom_eV": {"r²SCAN": 1.09, "PBEsol": 1.05, "RPBE": 1.0}, "vacancy's_formation_energy_with_no_guest_eV": {"r²SCAN": 1.97, "PBEsol": 2.03, "RPBE": 1.84}, "log10_of_the_hop's_rate_per_s": {"100 °C": {"r²SCAN": 7.3, "PBEsol": 8.3, "RPBE": 8.2, "spread": 1.0}, "400 °C": {"r²SCAN": 10.0, "PBEsol": 10.6, "RPBE": 10.6, "spread": 0.6}}, "in_r²SCAN": {"with_no_vacancy": {"distance_from_the_site_Å": 0.3, "neighbours": {"Si": {"count": 5, "shortest_Å": 2.44, "mean_Å": 2.58}, "Ti": {"count": 7, "shortest_Å": 2.86, "mean_Å": 3.02}}, "charge_e": -0.9, "volume_Å³": 19.2, "moment_μB": 0.0}, "at_the_start": {"neighbours": {"Si": {"count": 5, "shortest_Å": 2.44, "mean_Å": 2.56}, "Ti": {"count": 6, "shortest_Å": 2.81, "mean_Å": 3.04}}, "charge_e": -0.81, "volume_Å³": 19.6, "moment_μB": 0.0, "atoms_near": "Si 2.20 -0.08 -1.05; Si -1.08 1.52 -1.59; Si -1.91 1.51 0.65; Si -1.11 -1.66 -1.55; Ti -2.60 -0.96 0.42; Si 2.45 1.07 1.02; Ti 0.35 -0.04 -2.93; Ti 0.38 2.62 1.47; Ti 1.04 -0.05 2.89; Ti 1.38 2.47 -1.43; Ti 1.36 -2.36 -1.68; Si -1.35 -1.19 2.85; Ti 2.94 -1.56 1.01"}, "at_the_top": {"neighbours": {"Si": {"count": 4, "shortest_Å": 2.49, "mean_Å": 2.65}, "Ti": {"count": 5, "shortest_Å": 2.73, "mean_Å": 2.97}}, "charge_e": -0.63, "volume_Å³": 19.5, "moment_μB": 0.0, "cell's_moment_μB": 0.5, "atoms_near": "Si -1.26 -0.82 -1.99; Si 1.94 0.87 -1.36; Si -1.35 -0.24 2.24; Ti -2.72 0.15 -0.16; Ti 1.26 -1.44 -2.12; Ti 0.99 0.92 2.53; Si 1.24 -2.64 0.41; Ti 2.86 -0.59 0.63; Si 2.37 2.07 0.64; Si -1.14 2.39 -1.83; Si 1.42 -1.56 2.55; Si -2.12 2.54 0.27; Ti 0.20 0.90 -3.26"}, "moving_most_across_the_top": "the guest", "at_the_end": {"neighbours": {"Si": {"count": 5, "shortest_Å": 2.4, "mean_Å": 2.47}, "Ti": {"count": 4, "shortest_Å": 2.85, "mean_Å": 3.1}}, "volume_Å³": 20.1, "moment_μB": 0.0}, "jump_Å": 2.88, "neighbours_left_behind": 8, "other_atoms_that_moved_over_1_Å": ["Ti 1.0"], "band": [[0.0, 0.0], [0.5, 0.16], [1.1, 0.37], [1.9, 0.22], [2.5, 0.3], [2.8, 0.15], [2.9, -0.02]], "moved_with_spin": false, "rise_in_the_cell's_pressure_from_start_to_top_GPa": -0.18, "estimated_change_at_a_relaxed_volume_eV": {"barrier": -0.01}}}, {"hop": 4, "cell": 3, "between_sites_of": "Ti", "barrier_eV": {"r²SCAN": 0.29, "PBEsol": 0.4, "RPBE": 0.3}, "end_over_start_eV": {"r²SCAN": -0.51, "PBEsol": -0.51, "RPBE": -0.45}, "binding_to_the_vacancy_eV": {"RPBE": -0.09}, "activation_over_the_host's_own_atom_eV": {"RPBE": -0.64}, "barrier_of_the_host's_own_atom_eV": {"r²SCAN": 1.08, "PBEsol": 1.18, "RPBE": 1.02}, "vacancy's_formation_energy_with_no_guest_eV": {"r²SCAN": 2.47, "PBEsol": 2.56, "RPBE": 2.29}, "log10_of_the_hop's_rate_per_s": {"100 °C": {"r²SCAN": 9.0, "PBEsol": 7.5, "RPBE": 8.9, "spread": 1.5}, "400 °C": {"r²SCAN": 11.0, "PBEsol": 10.2, "RPBE": 10.9, "spread": 0.8}}, "in_r²SCAN": {"with_no_vacancy": {"distance_from_the_site_Å": 0.7, "neighbours": {"Si": {"count": 5, "shortest_Å": 2.47, "mean_Å": 2.53}, "Ti": {"count": 5, "shortest_Å": 3.04, "mean_Å": 3.14}}, "charge_e": -0.7, "volume_Å³": 19.4, "moment_μB": 0.0}, "at_the_start": {"neighbours": {"Si": {"count": 5, "shortest_Å": 2.5, "mean_Å": 2.54}, "Ti": {"count": 4, "shortest_Å": 3.04, "mean_Å": 3.2}}, "charge_e": -0.61, "volume_Å³": 19.8, "moment_μB": 0.0, "atoms_near": "Si -0.03 -0.05 -2.50; Si 0.40 2.39 -0.63; Si 1.62 -1.58 -1.13; Si 1.56 1.52 1.37; Si -2.02 -0.72 -1.44; Si -1.62 -2.53 -0.01; Ti 2.38 0.97 -1.62; Ti 2.89 -0.60 0.99; Ti 0.67 -3.05 0.99; Ti -1.93 2.00 -1.89; Si -0.24 -1.25 3.13; Si -3.13 1.23 0.54"}, "at_the_top": {"neighbours": {"Si": {"count": 5, "shortest_Å": 2.5, "mean_Å": 2.55}, "Ti": {"count": 3, "shortest_Å": 3.02, "mean_Å": 3.2}}, "charge_e": -0.53, "volume_Å³": 20.7, "moment_μB": 0.0, "atoms_near": "Si 2.08 0.65 1.23; Si 1.03 1.76 -1.49; Si 0.36 -0.69 -2.44; Si -2.54 0.27 0.36; Si -1.58 -1.49 -1.41; Ti -1.61 1.36 -2.15; Ti 2.82 -0.02 -1.55; Si 1.93 -2.43 -1.16; Ti -1.81 -0.46 2.81"}, "moving_most_across_the_top": "Si, 2.5 Å from the guest", "at_the_end": {"neighbours": {"Si": {"count": 6, "shortest_Å": 2.52, "mean_Å": 2.57}, "Ti": {"count": 5, "shortest_Å": 3.0, "mean_Å": 3.17}}, "charge_e": -0.64, "volume_Å³": 19.8, "moment_μB": 0.0}, "jump_Å": 2.75, "neighbours_left_behind": 6, "other_atoms_that_moved_over_1_Å": [], "band": [[0.0, 0.0], [0.3, 0.06], [0.6, 0.12], [0.7, 0.25], [0.9, 0.31], [1.1, 0.3], [1.8, 0.27], [2.2, 0.04], [2.5, -0.21], [2.6, -0.42], [2.8, -0.54]], "moved_with_spin": false, "rise_in_the_cell's_pressure_from_start_to_top_GPa": 0.24, "estimated_change_at_a_relaxed_volume_eV": {"barrier": 0.0}}}], "run_times": ["r²SCAN relaxations and elastic bands in our DFT code, for a hop into a vacancy, 4 runs (107 atoms): 23 to 32 s each on one H200.", "searches for lower electronic states, and single points in r²SCAN, PBEsol and RPBE, in our DFT code, 6 runs (107 to 108 atoms): 31 to 106 s each on one H200.", "a search for paths on the learned potential PET-MAD-S 1.6, 4 runs (107 atoms): 502 to 727 s each on 4 vCPUs (AMD EPYC).", "r²SCAN relaxations and elastic bands in our DFT code, for a hop into a vacancy, 4 runs (107 atoms): 28 to 52 s each on one H100.", "searches for lower electronic states, and single points in r²SCAN, PBEsol and RPBE, in our DFT code, 9 runs (107 to 108 atoms): 35 to 120 s each on one H100.", "r²SCAN relaxations in our DFT code, of a guest on the host's site, 4 runs (108 atoms): 254 to 413 s each on 8 vCPUs (Intel Xeon).", "r²SCAN relaxation of an element's crystal in our DFT code, 2 runs (1 to 2 atoms): 9 to 12 s each on 8 vCPUs (AMD EPYC).", "PBEsol relaxation of an element's crystal in our DFT code, 2 runs (1 to 2 atoms): 8 to 9 s each on 8 vCPUs (AMD EPYC).", "RPBE relaxation of an element's crystal in our DFT code, 2 runs (1 to 2 atoms): 8 s each on 8 vCPUs (AMD EPYC)."]}